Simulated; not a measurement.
{"formula": "C16H18N2Zn", "space_group": "P-1", "property": "Bader charges", "method": {"name": "r²SCAN+rVV10, with Bader's analysis of the density", "program": "our DFT code", "known_error": "In our tests on over 100 crystals, our DFT code's and VASP's mean charges of an element differed by 0.01 e in the median, and by about 0.3 e at most, in perchlorates, where our DFT code's match a calculation with all the electrons."}, "notes": ["Sites are numbered by element in the order of the structure's list, and are given only where an element's atoms differ by 0.05 e or more.", "A Bader charge is not an oxidation state: in a salt it's usually smaller, and in an alloy it also counts how the atoms share the space.", "Our own script averages the atoms' charges, and gives any maximum of the density on a bond between two like atoms of a non-metal or metalloid to those atoms."], "caution": "The crystal's structure or ground state is in some doubt; see the notes after the results.", "values": {"mean_charges_e": {"N": -1.33, "H": 0.04, "Zn": 0.98, "C": 0.06}, "charges_of_unlike_sites_e": {"H1": 0.07, "H2": 0.11, "H3": 0.07, "H4": 0.0, "H5": -0.02, "H6": -0.01, "H7": 0.1, "H8": 0.01, "H9": 0.08, "H10": -0.01, "H11": 0.1, "H12": -0.02, "H13": -0.01, "H14": 0.09, "H15": -0.03, "H16": 0.02, "H17": 0.09, "H18": 0.02, "C1": -0.01, "C2": 0.55, "C3": -0.02, "C4": -0.29, "C5": -0.03, "C6": 0.52, "C7": -0.03, "C8": 0.53, "C9": -0.18, "C10": -0.18, "C11": 0.54, "C12": -0.27, "C13": -0.02, "C14": -0.03, "C15": -0.02, "C16": -0.03}, "mean_basin_volumes_Å3": {"N": 13.6, "H": 6.8, "Zn": 13.9, "C": 11.1}}, "structure": {"cell": {"a": 7.476, "b": 9.837, "c": 10.647, "alpha": 67.44, "beta": 74.76, "gamma": 77.86}, "sites": [["N", "2i", 0.1503, 0.2311, 0.0186], ["N", "2i", 0.246, 0.4279, 0.7684], ["H", "2i", 0.0075, 0.074, 0.3624], ["H", "2i", 0.044, 0.0337, 0.1408], ["H", "2i", 0.1093, 0.304, 0.3567], ["H", "2i", 0.1408, 0.6966, 0.3868], ["H", "2i", 0.1204, 0.1457, 0.5916], ["H", "2i", 0.1437, 0.534, 0.3564], ["H", "2i", 0.2264, 0.4894, 0.1282], ["H", "2i", 0.2377, 0.8617, 0.9628], ["H", "2i", 0.2824, 0.4821, 0.5577], ["H", "2i", 0.351, 0.6203, 0.3007], ["H", "2i", 0.3625, 0.6145, 0.9362], ["H", "2i", 0.3543, 0.0528, 0.5398], ["H", "2i", 0.4187, 0.7754, 0.0685], ["H", "2i", 0.4234, 0.7141, 0.499], ["H", "2i", 0.4079, 0.9934, 0.3395], ["H", "2i", 0.4159, 0.8627, 0.2598], ["H", "2i", 0.4627, 0.7798, 0.6945], ["H", "2i", 0.5098, 0.9658, 0.8418], ["Zn", "2i", 0.1323, 0.2284, 0.8258], ["C", "2i", 0.0648, 0.1559, 0.2656], ["C", "2i", 0.0829, 0.1335, 0.1417], ["C", "2i", 0.1201, 0.2837, 0.2617], ["C", "2i", 0.1396, 0.7335, 0.1744], ["C", "2i", 0.1886, 0.3863, 0.1343], ["C", "2i", 0.2015, 0.357, 0.0139], ["C", "2i", 0.1987, 0.6415, 0.31], ["C", "2i", 0.2675, 0.4616, 0.8742], ["C", "2i", 0.2607, 0.1042, 0.6118], ["C", "2i", 0.2707, 0.792, 0.0636], ["C", "2i", 0.3013, 0.5168, 0.6381], ["C", "2i", 0.3135, 0.1143, 0.7187], ["C", "2i", 0.3468, 0.5877, 0.8504], ["C", "2i", 0.3795, 0.6449, 0.6061], ["C", "2i", 0.4024, 0.6805, 0.7149], ["C", "2i", 0.5091, 0.053, 0.7399]], "relaxed_in": "r²SCAN+rVV10", "starting_structure": "a measured one from the Crystallography Open Database"}, "ground_state": {"method": "r²SCAN+rVV10", "program": "our DFT code", "energy_above_hull_meV_per_atom": 215, "magnetic_order": "none"}, "notes_on_the_results": {"notes": ["The remaining notes are on the crystal's structure and ground state.", "Its volume ends 7% smaller than in the measured structure from which it began. The calculation leaves out thermal and zero-point expansion.", "In our tests on crystals of molecules, so narrow a gap in r²SCAN+rVV10 was typically 25 to 40% narrower than HSE06's, which may itself be too narrow."]}, "run_times": {"this_property": ["Our DFT code, r²SCAN+rVV10 single point with Bader charges (74 atoms, 64 k-points): 42 s on 16 vCPUs (AMD EPYC)."]}}